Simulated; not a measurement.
{"formula": "Sr2CrO5", "space_group": "C2/m", "property": "Seebeck coefficient against doping and temperature", "of": {"carriers": "electrons"}, "method": {"name": "Boltzmann equation at a constant relaxation time, on r²SCAN's bands with spin–orbit coupling", "program": "The DFT code and BoltzTraP2 26.3.1", "known_error": "In our only tests with gaps over 1 eV in r²SCAN, on three oxides and TiCoSb, whose gaps reach 2.2 eV, it fell short of all 14 measured coefficients, typically by a third."}, "notes": ["BoltzTraP2 interpolated the bands from 201 k-points that symmetry leaves distinct, and misses further points near the edges by about 1 meV.", "Each mass is that of one parabolic band with as many electrons and the same conductivity or Seebeck coefficient. Those are of the electrons alone, and count the undoped crystal's own among them.", "While one sign of carrier conducts, the coefficient depends on how the relaxation time changes with energy, and not on its length. The second set of values has scattering in proportion to the density of states, which in doped crystals missed measurements by more, nearly always falling short, and sometimes had the wrong sign.", "Doping only moves the Fermi level in the static crystal's bands, which is crude at 10²¹ per cm³. Phonon drag and polarons are left out, and whether the crystal can be so doped or so heated isn't calculated."], "caution": "Some of these results are doubtful; see the notes after them.", "values": {"net_doping_per_cm3": [1e+18, 1e+19, 1e+20, 1e+21], "seebeck_coefficient_microvolt_per_K": {"300 K": [-799, -601, -403, -207], "600 K": [-828, -654, -455, -256], "900 K": [458, -251, -467, -274]}, "seebeck_coefficient_with_scattering_by_density_of_states_microvolt_per_K": {"300 K": [-749, -551, -354, -173], "600 K": [-706, -637, -440, -244], "900 K": [696, 437, -422, -266]}, "seebeck_coefficient_by_axis_microvolt_per_K": {"best conducting": {"300 K": [-786, -587, -389, -191], "600 K": [-816, -668, -469, -269], "900 K": [575, -16, -465, -276]}, "second": {"300 K": [-832, -634, -436, -241], "600 K": [-841, -645, -446, -248], "900 K": [-384, -625, -472, -273]}, "third": {"300 K": [-762, -563, -365, -168], "600 K": [-828, -632, -433, -236], "900 K": [-477, -629, -465, -266]}}, "conductivity_over_relaxation_time_1e18_per_ohm_m_s": {"300 K": [0.0025, 0.025, 0.24, 2.2], "600 K": [0.0016, 0.016, 0.15, 1.5], "900 K": [0.02, 0.017, 0.12, 1.1]}, "conductivity_over_relaxation_time_by_axis_1e18_per_ohm_m_s": {"best conducting": {"300 K": [0.0033, 0.033, 0.33, 2.9], "600 K": [0.0022, 0.021, 0.21, 2.1], "900 K": [0.053, 0.031, 0.17, 1.6]}, "second": {"300 K": [0.0028, 0.028, 0.28, 2.7], "600 K": [0.0019, 0.019, 0.19, 1.8], "900 K": [0.0057, 0.015, 0.14, 1.3]}, "third": {"300 K": [0.0013, 0.013, 0.12, 1.0], "600 K": [0.00062, 0.0062, 0.061, 0.56], "900 K": [0.0016, 0.0046, 0.042, 0.4]}}, "undoped_seebeck_coefficient_microvolt_per_K": {"600 K": 696, "900 K": 515}, "undoped_seebeck_coefficient_with_scattering_by_density_of_states_microvolt_per_K": {"600 K": 978, "900 K": 693}, "undoped_seebeck_coefficient_by_axis_microvolt_per_K": {"best conducting": {"600 K": 850, "900 K": 601}, "second": {"600 K": -335, "900 K": -275}, "third": {"600 K": -518, "900 K": -392}}, "undoped_conductivity_over_relaxation_time_1e18_per_ohm_m_s": {"600 K": 0.00047, "900 K": 0.023}, "undoped_conductivity_over_relaxation_time_by_axis_1e18_per_ohm_m_s": {"best conducting": {"600 K": 0.0012, "900 K": 0.063}, "second": {"600 K": 0.00014, "900 K": 0.0052}, "third": {"600 K": 4e-05, "900 K": 0.0014}}, "undoped_carriers_of_each_sign_per_cm3": {"600 K": 4.5e+16, "900 K": 2.4e+18}, "fermi_level_above_the_conduction_band_bottom_eV": {"300 K": [-0.19, -0.13, -0.07, 0.0], "600 K": [-0.43, -0.31, -0.19, -0.07], "900 K": [-0.6, -0.5, -0.32, -0.14]}, "conductivity_mass_in_electron_masses": {"300 K": [11, 11, 12, 13], "600 K": [18, 18, 18, 19], "900 K": [24, 24, 25, 25]}, "seebeck_mass_in_electron_masses": {"300 K": [11, 11, 11, 10], "600 K": [8.0, 8.0, 8.0, 7.7], "900 K": [6.2, 6.2, 6.2, 5.9]}, "highest_power_factor_over_relaxation_time_1e10_W_per_m_K2_s": {"300 K": 9.5, "600 K": 9.7, "900 K": 8.3}, "doping_at_that_power_factor_per_cm3": {"300 K": 1e+21, "600 K": 1e+21, "900 K": 1e+21}, "seebeck_coefficient_at_that_power_factor_microvolt_per_K": {"300 K": -207, "600 K": -256, "900 K": -274}, "gap_of_these_bands_eV": 1.09}, "structure": {"cell": {"a": 13.186, "b": 5.84, "c": 7.247, "beta": 112.35}, "sites": [["Sr", "4i", -0.0025, 0, 0.2423], ["Sr", "4i", 0.3508, 0, 0.8909], ["Cr", "4i", 0.3226, 0, 0.3567], ["O", "4g", 0, 0.2481, 0], ["O", "4i", 0.2018, 0, 0.3695], ["O", "4i", 0.4139, 0, 0.5836], ["O", "8j", 0.1659, 0.2699, 0.7689]], "relaxed_in": "r²SCAN", "starting_structure": "a calculated one from the Open Quantum Materials Database"}, "ground_state": {"method": "r²SCAN", "program": "dft", "energy_above_hull_meV_per_atom": 61, "magnetic_order": "none"}, "notes_on_the_results": {"notes": ["The undoped crystal's own electrons and holes change the coefficient by 10 μV/K or more up to 10¹⁸ per cm³ at 600 K and up to 10¹⁹ at 900 K, and the second set's often at heavier doping and lower temperature too. Those values, of which some even have their sign reversed, hang on the gap, and on giving electrons and holes the same relaxation time. r²SCAN usually makes a gap too narrow. HSE06 gives these bands a gap of 2.13 eV.", "The electrons are so heavy that they may hop rather than move in bands, which the calculation assumes.", "The bands have a gap of 1.09 eV, against a gap of 1.10 eV without spin–orbit coupling.", "Within 0.3 eV of their bottom, the conduction bands have minima at a point near k = (0, 0.53, 0) (2 valleys), at the zone-boundary point k = (1, 0, 0) (one valley), at the zone-boundary point k = (1, 0, −0.5) (one valley, 0.01 eV higher), at a point near k = (0.75, 0, 0.33) (2 valleys, 0.04 eV higher) and further off at other points. Here k is in the reciprocal axes of the conventional cell. Valleys with a barrier of under 15 meV between them count as one.", "The undoped values hang on the gap, and the coefficient above all on the assumption that electrons and holes have the same relaxation time. At 600 K they hold only for a perfect crystal, since a real one's defects can outnumber so few carriers. At 600 K the coefficient can be tens of μV/K off, since the sums count no state over 18 kT from the Fermi level. At 300 K the gap is too wide for the sums to give them.", "The values without an axis are for grains of all orientations side by side. In so low a symmetry the axes are the conductivity's principal ones, which are found anew at each doping and temperature. It can conduct under 5% as well along the third as it does at best, so the coefficient there is of little use, and a few carriers of the other sign can set it.", "The highest power factor is sought among the dopings of 10¹⁷ to 10²¹ per cm³ that give the coefficient the carriers' own sign, and leave the Fermi level within 0.5 eV of the gap. At 300, 600 and 900 K it is still rising at one of those limits.", "The remaining notes are on the crystal's structure and ground state.", "At its size, the gap in r²SCAN is typically 20 to 40% too narrow, by our tests, and can be under half the real one."]}, "run_times": {"this_property": ["r²SCAN+SOC single point with band energies, 2 runs (16 atoms, 48 k-points): 29 s (bands at 53 k-points) and 63 s (bands at 188 k-points) on 16 vCPUs (Intel Xeon).", "BoltzTraP2, band interpolation and Boltzmann transport (16 atoms, 10 bands, 201 irreducible k-points): 4 s on 4 vCPUs (Intel Xeon).", "BoltzTraP2, band interpolation and search for valleys (16 atoms, 10 bands, 201 irreducible k-points): 2 s on 4 vCPUs (Intel Xeon).", "Together these used 25 vCPU-minutes."]}}